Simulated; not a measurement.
{"material": "amorphous Bi₆₁Ta₃₉ oxide", "nominal_atomic_percent": {"Bi": 21.11, "O": 65.4, "Ta": 13.49}, "how_its_cells_were_made": "The learned potential PET-MAD-S 1.6 cooled 6 melts of about 99 atoms (starting temperature 4200 to 4500 K) at 92 to 98 K/ps, with its pressure corrected to DFT's, to 45% of their starting temperature, and then to 300 K in a few ps. VASP, in r²SCAN+rVV10 without spin, then relaxed each glass's atoms and volume at 0 K. Springs kept the hot anions from pairing. So fast a quench leaves more disorder than a real glass has, and the composition may really crystallise or unmix.", "cell": "Number 1 of 6. One cell's values scatter about the glass's.", "atoms_in_the_cell": {"Bi": 21, "O": 64, "Ta": 13}, "structure": {"method": "A learned potential's quench, last relaxed in r²SCAN+rVV10 by our DFT code.", "cubic_cell_side_angstrom": 11.454, "positions_angstrom": {"Bi": [[4.08, 4.03, 0.13], [7.6, 2.36, 8.68], [0.56, 10.13, 2.31], [10.13, 4.64, 6.43], [1.89, 5.88, 8.49], [1.75, 1.25, 11.29], [7.98, 4.11, 0.62], [4.95, 9.96, 4.46], [1.13, 8.86, 10.39], [9.67, 6.32, 3.32], [6.58, 4.15, 4.48], [7.02, 10.46, 7.74], [5.11, 1.68, 6.28], [5.65, 0.83, 11.45], [5.25, 7.44, 10.27], [2.99, 5.35, 3.24], [0.16, 7.8, 5.89], [9.62, 7.17, 9.34], [0.28, 2.46, 3.64], [3.54, 11.07, 8.96], [10.67, 11.32, 8.61]], "O": [[10.95, 8.78, 8.97], [7.56, 7.82, 2.97], [7.33, 5.09, 2.35], [5.37, 7.53, 6.23], [2.03, 8.58, 2.1], [6.67, 0.16, 5.95], [4.81, 9.84, 7.31], [5.65, 3.3, 8.69], [0.3, 6.81, 10.69], [3.99, 10.79, 2.74], [10.51, 6.59, 7.29], [1.49, 2.96, 9.63], [6.04, 3.4, 0.11], [1.7, 5.23, 1.46], [11.07, 9.9, 0.29], [3.06, 4.19, 7.79], [6.59, 5.96, 8.11], [10.87, 4.4, 10.8], [3.97, 6.7, 8.12], [10.05, 8.37, 4.17], [6.37, 6.68, 0.43], [6.09, 0.6, 8.83], [2.79, 3.25, 3.05], [10.29, 4.57, 1.87], [4.4, 5.48, 1.67], [4.77, 10.31, 0.01], [7.19, 10.73, 3.25], [0.47, 4.32, 7.71], [9.39, 10.1, 2.22], [0.1, 1.86, 7.74], [7.9, 1.7, 3.93], [7.77, 11.18, 0.72], [9.45, 3.9, 8.41], [8.8, 0.61, 7.54], [10.38, 1.58, 10.05], [1.65, 2.73, 5.55], [2.0, 6.88, 6.6], [4.51, 5.42, 10.06], [5.24, 4.43, 6.19], [10.27, 2.09, 5.3], [1.36, 11.33, 9.71], [8.58, 8.24, 11.14], [8.06, 2.17, 1.36], [3.13, 8.88, 5.22], [4.89, 8.28, 2.39], [10.83, 7.15, 1.75], [7.54, 8.8, 5.53], [3.69, 1.35, 10.48], [1.69, 0.89, 3.21], [5.06, 2.5, 4.21], [7.56, 2.65, 6.53], [8.06, 5.87, 5.65], [4.35, 1.6, 1.6], [9.23, 10.92, 4.95], [8.16, 8.06, 8.0], [3.0, 1.19, 7.57], [3.95, 0.39, 4.97], [2.47, 9.05, 8.27], [11.36, 6.01, 4.74], [3.55, 7.99, 11.36], [9.06, 10.66, 9.89], [2.14, 10.72, 0.81], [5.39, 5.86, 3.91], [10.35, 1.04, 2.54]], "Ta": [[6.08, 6.73, 2.3], [0.03, 5.65, 0.8], [8.67, 1.17, 5.6], [3.63, 8.29, 6.92], [9.11, 9.91, 0.15], [5.01, 4.88, 7.96], [7.18, 7.18, 6.64], [1.79, 2.64, 7.37], [11.03, 3.19, 9.37], [8.5, 0.65, 2.39], [8.41, 9.39, 3.92], [3.59, 1.46, 3.28], [3.62, 9.38, 1.32]]}}, "density": {"method": "The volume that VASP's r²SCAN+rVV10 gave after the learned potential's quench.", "known_error": "It was 4% from the measured density (root mean square) in 45 oxide glasses and dense films.", "g_per_cm3": 8.58}, "thermal_conductivity": {"method": "Calculated by the harmonic theory of Allen and Feldman, in r²SCAN+rVV10 without spin, by our plane-wave PAW DFT code. That relaxed the cell's atoms again at its volume, to 0.003 eV/Å, and found its force constants by perturbation theory, at 500 eV and Γ. They were interpolated to 4×4×4 wavevectors, with the long-ranged forces of the Born charges. A mode's diffusivity sums its couplings to the others by the heat flux, and we gave that sum's delta function a Gaussian's standard deviation of 0.91 meV, which is four spacings of the lower half of the modes. The modes have Bose–Einstein statistics, and the structure is frozen at every temperature. Anharmonicity, the long free paths of sound waves, any electrons' heat and a film's interfaces are left out.", "known_error": "It usually reads low, and it failed its check on films. For about 55 bulk oxide glasses at room temperature, it gave a median 0.8 of the measured value, and 0.65 to 1.1 for eight in ten. About a quarter of those were measured as diffusivities, which we multiplied by our own heat capacities. For 19 oxide and nitride films the median was 0.8 too, but that range was 0.5 to 1.6, and it predicted the changes between one laboratory's films no better than assuming none. In–Zn and In–Ga–Zn oxides read 0.45 to 0.75, and no oxide of Hf or Zr could be checked. Other temperatures are nearly unchecked, and the cold values can be much lower still, as Si₃N₄'s was at 100 K.", "at_300_k_w_per_m_k": 0.611, "along_x_y_and_z_at_300_k_w_per_m_k": [0.622, 0.612, 0.6], "by_temperature_w_per_m_k": {"100 K": 0.328, "150 K": 0.435, "200 K": 0.515, "250 K": 0.571, "300 K": 0.611, "400 K": 0.661, "500 K": 0.689, "600 K": 0.706}}, "dielectric_response": {"method": "Perturbation theory in r²SCAN+rVV10 by our DFT code, on a shifted 2×2×2 mesh, with the ions' part from the harmonic modes at Γ. One soft mode can dominate that part in a cell.", "known_error": "These weren't themselves checked against measurements. In 356 oxide cells both constants were a median 2% above those of a method in VASP, whose static constant erred by about 25% against measured oxides. That one was 1.6 to 1.8 times too high for five of nine films with much La or Zr, and only 0.4 to 0.6 of the four highest measured constants, those of Nb₂O₅, SrTa₂O₆, LaLuO₃ and a bismuth borate.", "electronic_dielectric_constant": 5.04, "static_dielectric_constant": 29.5, "mean_born_charges_e": {"Bi": 4.24, "O": -2.65, "Ta": 6.2}}, "run_times": ["r²SCAN+rVV10 relaxation, perturbation theory with a field and Allen–Feldman sums in our DFT code (98 atoms): 591 s on 16 vCPUs (AMD EPYC)."]}